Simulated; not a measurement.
{"material": "amorphous SiO₂/largely crystalline HfO₂ with an oxide layer of 50% La and 50% W, at 10.9×10¹⁴ cations/cm²", "family": "thinner and thicker dipole layers between amorphous silica and largely crystalline hafnia", "design": {"dopant": "W", "codopant": "La", "share": 50, "cations": 12}, "added_cations_1e14_per_cm2": {"La": 5.44, "W": 5.44}, "method": "Learned potentials made this structure. NEP89 quenched the two films, and PET-MAD relaxed them, and then, with every mass set to 25 u, melted the middle of the stack at 5000 K, held it at 3200 K for 4.5 ps, cooled it to 1400 K in 9 ps and then to 100 K, and relaxed it. r²SCAN at 500 eV (PAW, Γ point, dipole correction) then relaxed it for up to 12 steps, towards 0.12 eV/Å. Atoms tagged 0 stayed where the potentials put them, and those tagged 2 moved as one body. The undoped stacks' and crystalline oxides' values were calculated beforehand in the DFT code, with the same PAW files. A threshold shift is the vacuum step of a blank, which is the same stack with a layer of HfO₂, less this stack's. The blank's layer has as many cations as this one. What HSE06 adds to the blank is taken from a blank with eight. No cell was tested for whether bonds still join the silica to the hafnia.", "check_against_measurements": "At this dose the method failed its check. With La, Al and Y, mean shifts from the blank were 0.37 V off, where predicting no shift gives 0.29, though the three came out in the measured order. From the stack with no layer, which wasn't the check's zero, they were 0.20 V off. The measured values were interpolated or scaled from other doses, and the other elements and quantities are unchecked at this one. Measured with La alone, in other stacks: −55 mV for each 10¹⁴/cm² (Suarez-Segovia et al., IEEE Electron Device Letters), and −0.35 V from a cap of unknown dose (Sato et al., VLSI Symposium 2008). No measured shift was compared for W.", "limits": "There is no silicon channel, gate metal or fixed charge, and the layer was put at the interface by hand. The potentials have no explicit long-range electrostatics. PET-MAD's energies favour large dipoles more than r²SCAN's do, so it probably exaggerates differences between layers. The slab's free faces can set its gap. The melt's height is fixed by an assumed volume for each oxide, which the added thickness mostly repeats.", "note": "This is one small glass. Its step scatters from glass to glass by 0.6 to 1.2 V, depending on the layer, so only the mean of many is a prediction. A state's shares are as the DFT code divides it among the atoms, and another division would give other shares.", "zero_of_the_shifts": "The blank only adds HfO₂ to HfO₂, which should shift nothing, yet its vacuum step lies 0.41 ± 0.05 V from that of the stack with no layer, for an unknown cause. So the zero of these shifts is unsure by about that much, and those from the blank were mostly more negative than the measured ones.", "threshold_shift_of_all_cells_V": {"mean": -0.725, "standard_error": 0.071, "cells": 125, "mean_from_the_stack_with_no_layer": -0.318}, "r2SCAN": {"vacuum_step_hafnia_less_silica_eV": -0.503, "slab_gap_eV": 2.845, "highest_filled_state_shares": {"Si": 0.0, "O": 0.95, "Hf": 0.04, "W": 0.0, "La": 0.0}, "lowest_empty_state_shares": {"Si": 0.04, "O": 0.39, "Hf": 0.0, "W": 0.58, "La": 0.0}, "threshold_shift_V": -2.059, "largest_force_left_eV_per_angstrom": 0.103, "dopants": {"La": {"effective_coordination_number": 5.57, "oxygen_bond_angstrom": 2.426, "share_of_its_oxygens_on_Si": 0.23, "share_of_its_oxygens_on_Hf": 0.52}, "W": {"effective_coordination_number": 4.37, "oxygen_bond_angstrom": 1.82, "share_of_its_oxygens_on_Si": 0.37, "share_of_its_oxygens_on_Hf": 0.22}}, "Si_O_Si_bridges": 40, "oxygens_on_one_Si": 16, "O_O_bonds": 0}, "structure_from_the_learned_potentials": {"cell_angstrom": [10.5, 10.5, 32.0], "elements": "Si O O O O O Si Si Si O O Si O O O O Si O Si O O Si Si O O O Si O O Si O O Si Si O Si O Si O O Si Si Si O O O O O Si O O O O O O O O O Si O O O Si O Si O Si O O O Si O Hf Hf Hf O O O O O O O O O O O O Hf Hf Hf O O Hf Hf Hf O Hf Hf O Hf Hf O O O O O Hf O O O Hf Hf O Hf O O O Hf O Hf O O O O O O O O Hf O O O O O O Hf Hf Hf O Hf O O O O O O O W O O O O W La O O W O O W O La W O O O La La O O O O La O O O O O O O W O La", "tags": "111000101110100101011000000101000111100011001001010100101011011010010101222211222112211111121122212121211122111121112212211112222212212122211122111111111111111111111111111111111111111", "positions_angstrom": [[0.207, 4.33, 10.522], [9.434, 5.106, 9.842], [2.13, 9.14, 11.693], [1.648, 9.165, 5.743], [3.771, 7.743, 5.365], [7.476, 1.032, 6.006], [7.527, 3.918, 12.292], [8.667, 5.42, 8.419], [4.692, 9.569, 14.248], [2.858, 1.315, 19.025], [8.382, 2.506, 12.497], [5.131, 8.196, 6.152], [0.146, 0.926, 13.096], [7.151, 5.95, 8.299], [3.136, 3.356, 7.308], [4.608, 9.326, 12.669], [9.757, 3.975, 6.397], [8.434, 5.26, 12.368], [4.71, 3.02, 7.28], [4.543, 2.939, 11.377], [1.524, 4.33, 9.504], [0.182, 9.459, 6.359], [2.316, 7.725, 6.061], [6.136, 0.165, 8.028], [9.752, 8.157, 6.022], [8.655, 4.036, 7.585], [6.038, 0.501, 6.469], [5.537, 0.426, 14.552], [9.465, 2.635, 5.592], [3.548, 2.485, 12.551], [4.958, 1.707, 6.342], [1.26, 6.576, 5.642], [10.224, 6.617, 6.207], [3.516, 9.973, 11.61], [0.545, 3.814, 14.346], [5.73, 2.702, 10.322], [7.447, 6.297, 14.545], [5.891, 5.716, 7.31], [1.317, 1.88, 8.61], [0.708, 3.971, 7.114], [5.88, 10.375, 9.632], [1.391, 4.68, 13.231], [0.189, 0.71, 8.769], [9.818, 6.382, 7.778], [7.55, 7.803, 12.325], [0.458, 9.828, 7.935], [9.933, 0.17, 5.643], [6.393, 1.227, 10.404], [9.016, 1.282, 6.36], [2.362, 3.561, 12.572], [6.062, 6.858, 6.136], [10.449, 0.361, 10.304], [9.345, 1.273, 7.98], [4.539, 5.926, 8.202], [3.332, 7.464, 9.975], [2.402, 7.455, 7.672], [9.358, 8.223, 10.431], [9.585, 5.311, 5.469], [5.121, 1.879, 15.123], [0.679, 5.249, 11.814], [4.741, 8.423, 7.723], [4.331, 10.156, 10.178], [8.35, 6.678, 13.21], [5.104, 2.772, 8.825], [8.063, 8.815, 11.149], [5.697, 9.625, 5.646], [1.774, 3.389, 8.179], [3.146, 0.959, 12.22], [5.662, 4.224, 6.711], [6.246, 2.806, 15.772], [3.788, 7.325, 8.478], [6.831, 9.167, 10.135], [4.363, 4.571, 26.195], [7.863, 9.823, 26.213], [6.112, 1.906, 25.098], [7.863, 0.791, 24.821], [2.691, 7.504, 22.895], [9.573, 6.88, 19.015], [6.114, 8.529, 26.582], [4.364, 3.318, 24.61], [7.866, 8.573, 24.628], [6.131, 2.19, 23.027], [4.767, 7.592, 20.809], [6.11, 5.718, 26.628], [6.109, 0.472, 26.634], [4.426, 10.197, 20.87], [2.595, 2.184, 22.966], [2.682, 0.987, 21.272], [4.318, 8.779, 22.521], [6.163, 6.104, 21.453], [6.092, 7.407, 23.019], [4.363, 0.79, 24.813], [9.538, 6.317, 21.177], [0.836, 3.614, 22.412], [4.362, 9.825, 26.21], [0.862, 0.792, 24.814], [0.862, 4.572, 26.2], [7.923, 3.564, 22.498], [4.365, 8.57, 24.626], [6.034, 0.974, 21.445], [7.861, 4.57, 26.199], [0.694, 7.577, 21.033], [2.612, 0.475, 26.631], [7.606, 2.26, 20.94], [9.514, 9.93, 22.563], [4.428, 2.245, 21.058], [2.614, 7.161, 25.107], [9.609, 3.279, 26.574], [9.66, 2.169, 22.641], [8.591, 3.973, 15.27], [4.32, 3.664, 22.495], [0.87, 8.929, 22.492], [9.616, 8.531, 26.584], [7.824, 8.843, 22.539], [7.79, 4.936, 20.749], [10.44, 8.396, 16.625], [7.863, 6.046, 24.815], [9.612, 1.909, 25.102], [1.486, 2.631, 20.732], [9.614, 7.162, 25.108], [2.614, 5.719, 26.628], [6.192, 4.683, 22.87], [7.608, 10.204, 20.805], [9.48, 7.418, 22.946], [2.532, 4.707, 22.472], [2.614, 3.279, 26.566], [0.858, 3.319, 24.616], [9.614, 0.474, 26.635], [2.613, 1.908, 25.097], [7.862, 3.319, 24.613], [4.631, 4.952, 20.895], [9.612, 5.719, 26.628], [0.864, 6.044, 24.814], [9.708, 9.784, 19.158], [0.863, 8.569, 24.626], [9.458, 0.784, 20.881], [0.862, 9.826, 26.209], [6.113, 7.161, 25.107], [6.111, 3.277, 26.567], [0.799, 3.507, 18.978], [9.711, 2.186, 19.425], [6.083, 9.958, 22.831], [4.364, 6.044, 24.81], [2.613, 8.531, 26.58], [8.47, 10.284, 11.86], [6.483, 4.01, 13.495], [10.343, 2.826, 10.928], [4.148, 8.25, 16.601], [4.634, 3.439, 18.272], [4.12, 1.537, 16.419], [0.878, 0.04, 21.055], [9.729, 1.609, 15.976], [6.692, 4.772, 15.347], [2.94, 4.85, 16.471], [5.401, 8.392, 15.197], [4.98, 5.277, 15.419], [10.119, 3.269, 15.933], [1.355, 3.167, 16.896], [6.87, 3.772, 10.783], [4.379, 1.72, 18.227], [5.93, 1.072, 18.933], [6.023, 8.927, 19.27], [9.594, 1.259, 11.815], [7.053, 4.986, 17.084], [2.661, 9.997, 22.707], [9.801, 7.249, 13.599], [1.054, 7.716, 10.275], [2.626, 6.178, 20.604], [2.602, 7.318, 16.462], [2.226, 4.96, 18.612], [7.7, 8.547, 17.662], [7.702, 7.521, 20.939], [1.127, 8.126, 14.534], [3.236, 9.444, 14.986], [4.22, 9.663, 17.687], [9.68, 4.04, 17.648], [9.586, 4.772, 22.662], [4.14, 2.597, 14.067], [1.993, 5.901, 14.096], [5.01, 7.176, 17.704], [9.418, 8.4, 18.097], [0.369, 4.846, 20.533], [7.703, 3.416, 18.795]]}, "structure_after_r2SCAN": {"cell_angstrom": [10.5, 10.5, 32.0], "elements": "Si O O O O O Si Si Si O O Si O O O O Si O Si O O Si Si O O O Si O O Si O O Si Si O Si O Si O O Si Si Si O O O O O Si O O O O O O O O O Si O O O Si O Si O Si O O O Si O Hf Hf Hf O O O O O O O O O O O O Hf Hf Hf O O Hf Hf Hf O Hf Hf O Hf Hf O O O O O Hf O O O Hf Hf O Hf O O O Hf O Hf O O O O O O O O Hf O O O O O O Hf Hf Hf O Hf O O O O O O O W O O O O W La O O W O O W O La W O O O La La O O O O La O O O O O O O W O La", "tags": "111000101110100101011000000101000111100011001001010100101011011010010101222211222112211111121122212121211122111121112212211112222212212122211122111111111111111111111111111111111111111", "positions_angstrom": [[0.202, 4.329, 10.474], [9.431, 5.107, 9.818], [2.156, 9.146, 11.726], [1.648, 9.165, 5.743], [3.771, 7.743, 5.365], [7.476, 1.032, 6.006], [7.55, 3.944, 12.214], [8.667, 5.42, 8.419], [4.839, 9.687, 14.041], [2.707, 1.32, 18.689], [8.36, 2.512, 12.474], [5.131, 8.196, 6.152], [0.111, 0.906, 13.077], [7.151, 5.95, 8.299], [3.136, 3.356, 7.308], [4.735, 9.414, 12.465], [9.757, 3.975, 6.397], [8.496, 5.258, 12.271], [4.71, 3.02, 7.28], [4.575, 2.996, 11.343], [1.531, 4.333, 9.484], [0.182, 9.459, 6.359], [2.316, 7.725, 6.061], [6.136, 0.165, 8.028], [9.752, 8.157, 6.022], [8.655, 4.036, 7.585], [6.038, 0.501, 6.469], [5.604, 0.611, 14.288], [9.465, 2.635, 5.592], [3.518, 2.536, 12.448], [4.958, 1.707, 6.342], [1.26, 6.576, 5.642], [10.224, 6.617, 6.207], [3.52, 10.01, 11.531], [0.441, 3.822, 14.08], [5.752, 2.706, 10.302], [7.568, 6.404, 14.404], [5.891, 5.716, 7.31], [1.317, 1.88, 8.61], [0.708, 3.971, 7.114], [5.834, 10.381, 9.609], [1.374, 4.706, 13.081], [0.189, 0.71, 8.769], [9.818, 6.382, 7.778], [7.58, 7.79, 12.178], [0.458, 9.828, 7.935], [9.933, 0.17, 5.643], [6.353, 1.209, 10.415], [9.016, 1.282, 6.36], [2.316, 3.586, 12.381], [6.062, 6.858, 6.136], [10.478, 0.378, 10.31], [9.345, 1.273, 7.98], [4.539, 5.926, 8.202], [3.313, 7.467, 9.97], [2.402, 7.455, 7.672], [9.33, 8.287, 10.252], [9.585, 5.311, 5.469], [5.098, 1.986, 14.968], [0.68, 5.318, 11.698], [4.741, 8.423, 7.723], [4.252, 10.19, 10.052], [8.45, 6.715, 13.046], [5.104, 2.772, 8.825], [8.052, 8.835, 11.03], [5.697, 9.625, 5.646], [1.774, 3.389, 8.179], [3.145, 1.0, 12.128], [5.662, 4.224, 6.711], [6.126, 3.0, 15.658], [3.788, 7.325, 8.478], [6.772, 9.157, 10.077], [4.273, 4.726, 25.796], [7.773, 9.978, 25.814], [6.023, 2.061, 24.699], [7.773, 0.946, 24.422], [2.601, 7.653, 22.491], [9.515, 7.041, 18.628], [6.024, 8.684, 26.183], [4.274, 3.472, 24.211], [7.776, 8.727, 24.228], [5.996, 2.345, 22.62], [4.689, 7.73, 20.422], [6.021, 5.873, 26.228], [6.02, 0.627, 26.235], [4.348, 10.334, 20.507], [2.546, 2.334, 22.571], [2.594, 1.106, 20.908], [4.243, 8.917, 22.128], [6.075, 6.229, 21.054], [6.011, 7.545, 22.619], [4.273, 0.945, 24.414], [9.456, 6.468, 20.774], [0.75, 3.778, 22.037], [4.272, 9.98, 25.811], [0.772, 0.946, 24.414], [0.773, 4.727, 25.801], [7.845, 3.733, 22.114], [4.275, 8.725, 24.227], [5.954, 1.111, 21.065], [7.771, 4.725, 25.799], [0.605, 7.732, 20.644], [2.523, 0.63, 26.232], [7.54, 2.393, 20.597], [9.436, 10.076, 22.218], [4.338, 2.38, 20.591], [2.524, 7.315, 24.708], [9.519, 3.434, 26.174], [9.588, 2.322, 22.282], [8.506, 4.02, 15.044], [4.233, 3.791, 22.084], [0.794, 9.07, 22.114], [9.526, 8.686, 26.184], [7.752, 8.983, 22.156], [7.715, 5.067, 20.362], [10.504, 8.586, 16.297], [7.773, 6.201, 24.416], [9.522, 2.064, 24.703], [1.395, 2.759, 20.376], [9.524, 7.317, 24.709], [2.525, 5.874, 26.229], [6.107, 4.832, 22.48], [7.557, 10.352, 20.454], [9.385, 7.561, 22.542], [2.454, 4.852, 22.091], [2.524, 3.434, 26.166], [0.768, 3.473, 24.217], [9.524, 0.629, 26.236], [2.523, 2.063, 24.697], [7.772, 3.474, 24.214], [4.546, 5.076, 20.504], [9.523, 5.874, 26.229], [0.774, 6.198, 24.415], [9.677, 9.928, 18.836], [0.773, 8.724, 24.227], [9.398, 0.926, 20.549], [0.773, 9.98, 25.81], [6.024, 7.316, 24.707], [6.022, 3.432, 26.168], [0.742, 3.647, 18.643], [9.639, 2.312, 19.084], [6.004, 10.098, 22.443], [4.274, 6.199, 24.41], [2.523, 8.686, 26.181], [8.444, 10.291, 11.776], [6.444, 4.113, 13.347], [10.315, 2.844, 10.904], [4.294, 8.27, 16.319], [4.418, 3.521, 17.927], [4.126, 1.486, 16.221], [0.802, 0.17, 20.709], [9.583, 1.675, 15.836], [6.664, 4.946, 15.158], [2.966, 4.886, 16.195], [5.601, 8.553, 14.97], [4.997, 5.586, 15.141], [10.036, 3.316, 15.694], [1.287, 3.218, 16.612], [6.924, 3.758, 10.698], [4.274, 1.79, 18.016], [5.897, 1.209, 18.64], [6.058, 9.043, 18.951], [9.568, 1.262, 11.792], [7.023, 5.148, 16.888], [2.588, 10.138, 22.343], [9.921, 7.313, 13.306], [1.031, 7.712, 10.301], [2.541, 6.347, 20.245], [2.728, 7.369, 16.186], [2.132, 5.112, 18.256], [7.713, 8.762, 17.255], [7.61, 7.666, 20.535], [1.255, 8.228, 14.321], [3.373, 9.499, 14.738], [4.237, 9.666, 17.419], [9.632, 4.184, 17.35], [9.497, 4.931, 22.286], [4.046, 2.718, 13.982], [2.011, 5.885, 13.958], [5.182, 7.24, 17.44], [9.413, 8.578, 17.729], [0.301, 4.994, 20.182], [7.629, 3.427, 18.432]]}, "run_times": ["melt and quench of 2 cells with the learned potential PET-MAD, 64 runs (183 atoms): 2,870 to 6,989 s each on 4 vCPUs (AMD EPYC, Intel Xeon).", "r²SCAN relaxation, 127 runs (183 atoms): 169 to 1,057 s each on 16 vCPUs (AMD EPYC, Intel Xeon).", "HSE06 single point, 3 runs (183 atoms): 567 to 1,254 s each on 16 vCPUs (AMD EPYC, Intel Xeon)."]}